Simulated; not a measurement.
{"formula": "SrFe2As2", "space_group": "I4/mmm", "property": "relaxed structure and ground state", "method": {"name": "r²SCAN", "program": "dft", "in_general": "The crystal is relaxed with density functional theory in a plane-wave PAW code, using r²SCAN, a meta-GGA functional, with spin. DFT starts from a learned potential's guess (PET-MAD or PET-OMat) where that lies near the starting structure, and from the starting structure too where the guess goes far. A few collinear magnetic orders are tried wherever a moment survives, and the relaxation keeps the starting symmetry unless such an order lowers it. All this is at 0 K, for perfectly ordered crystals, without zero-point energy, spin–orbit coupling, a Hubbard U or long-range dispersion forces.", "caveats": ["In our tests r²SCAN made most magnetic metals' net moments too large, a few by over half. A weak moment can be several times too large, and even a large one may not be real.", "r²SCAN puts the magnetic metals Cr, Fe and Co too low in energy beside many of their compounds, so one that has been made can seem unstable, most of all where that element is among its competing phases. In our tests, the formation energies of CoSb, Co₂P, Zr₂Co, HfCo₂, FeGe, FeSi and Cr₃Si lay about 0.1 to 0.2 eV per atom above measured ones, but those of Pt's alloys with Cr or Fe (CrPt₃, FePt, FePt₃ and Fe₃Pt) lay about as far below."]}, "notes": ["r²SCAN puts the magnetic metals Cr, Fe and Co too low in energy beside many of their compounds, so one that has been made can seem unstable, most of all where that element is among its competing phases. In our tests, the formation energies of CoSb, Co₂P, Zr₂Co, HfCo₂, FeGe, FeSi and Cr₃Si lay about 0.1 to 0.2 eV per atom above measured ones, but those of Pt's alloys with Cr or Fe (CrPt₃, FePt, FePt₃ and Fe₃Pt) lay about as far below.", "In our tests r²SCAN made most magnetic metals' net moments too large, a few by over half. A weak moment can be several times too large, and even a large one may not be real."], "structure": {"cell": {"a": 3.973, "c": 12.663}, "sites": [["Sr", "2a", 0, 0, 0], ["Fe", "4d", 0, 0.5, 0.25], ["As", "4e", 0, 0, 0.3611]], "relaxed_in": "r²SCAN", "starting_structure": "a measured one from the Crystallography Open Database", "before_relaxation": {"space_group": "I4/mmm", "cell": {"a": 3.924, "c": 12.364}, "sites": [["Sr", "2a", 0, 0, 0], ["Fe", "4d", 0, 0.5, 0.25], ["As", "4e", 0, 0, 0.36]]}}, "values": {"volume_Å3_per_atom": 19.99, "density_g_per_cm3": 5.8, "formation_energy_eV_per_atom": -0.642, "cohesive_energy_eV_per_atom": 4.02, "band_gap_eV": 0.0, "magnetic_order": "antiferromagnetic", "net_spin_moment_μB_per_formula_unit": 0.0, "largest_atomic_spin_moment_μB": 2.86}, "measured": ["Measured at 297 K: a = 3.924 Å and c = 12.364 Å (Journal of Physics: Condensed Matter 20, 452201_1, 2008; COD 9016374). The relaxed volume is 5.0% larger. In the measured cell, the relaxed fractional coordinates put every atom within 0.02 Å of its measured place."], "notes_on_the_results": {"notes": ["Relaxed SrFe₂As₂: space group I4/mmm, 5 atoms in the primitive cell, 19.99 Å³ per atom, 5.80 g/cm³", "Neighbours: Sr has 8 As at 3.31 Å [SrAs₈ cube]. Fe has 4 As at 2.43 Å and 4 Fe at 2.81 Å [FeAs₄ tetrahedron]. As has 4 Fe at 2.43 Å and 4 Sr at 3.31 Å. The shortest Sr–Fe distance is 3.74 Å and Sr–Sr 3.97 Å.", "Formation energy: −0.642 eV per atom, from fcc Sr (space group Fm-3m, ferromagnetic in r²SCAN, unlike the real metal; the moments lower it by about 8 meV per atom), ferromagnetic bcc Fe (space group Im-3m) and black As (space group Cmce, not its usual form).", "Magnetism: antiferromagnetic, with no net moment. Spins are opposed in half of the Fe–Fe pairs at 2.81 Å and in all at 3.97 Å. The moments within atomic spheres, whose radii are about 0.4 of each atom's shortest bond and so grow with it, are Fe ±2.86 μB.", "This is the lowest state found from ten collinear starts. On the structure relaxed from parallel spins, rougher runs with fewer k-points give the states these energies in meV per Fe, by the share of Fe–Fe pairs that are opposed: this order (half at 2.75 Å, all at 3.88 Å and all at 6.49 Å), −172; half at 2.75 Å, all at 3.88 Å and half at 6.49 Å, −167; half at 2.75 Å, all at 3.88 Å and none at 6.49 Å, −162; half at 2.75 Å, half at 3.88 Å and half at 6.49 Å, −80; parallel, 0; all at 2.75 Å, none at 3.88 Å and none at 6.49 Å, +62. With each relaxed and with the full k-points, this state lies 226 meV per Fe below parallel spins. The list leaves out further states, from −51 up.", "This order strains the crystal by up to 2.1%, which is averaged out in the structure above.", "Band gap (r²SCAN): none, as the valence and conduction bands overlap, by at least 0.34 eV. The density of states at the Fermi level, averaged over about 0.1 eV, is 0.08 per eV per atom."]}, "run_times": {"this_calculation": ["r²SCAN single point, 13 runs: from 4 s (5 atoms, 400 k-points, light settings) to 16 s (5 atoms, 972 k-points, spin-polarised) on 4 vCPUs (AMD EPYC), summing to 1.8 min.", "r²SCAN single point, 5 runs (spin-polarised): from 8 s (10 atoms, 288 k-points, light settings) to 29 s (20 atoms, 256 k-points) on 16 vCPUs (AMD EPYC), summing to 69 s.", "r²SCAN relaxation, 4 runs (5 atoms, 400 k-points): from 4 s (2 steps) to 21 s (spin-polarised, 8 steps) on 4 vCPUs (AMD EPYC), summing to 41 s.", "r²SCAN relaxation, 3 runs (spin-polarised): from 11 s (5 atoms, 972 k-points, 5 steps) to 27 s (20 atoms, 100 k-points, 5 steps) on 16 vCPUs (AMD EPYC), summing to 57 s.", "r²SCAN single point with band energies, 4 runs (10 atoms, 512 k-points, spin-polarised): from 8 s (bands at 17 k-points) to 44 s (bands at 622 k-points) on 16 vCPUs (AMD EPYC), summing to 86 s.", "Together these used 66 vCPU-minutes."]}}